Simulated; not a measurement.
{"reaction": "[Ca(H₂O)₈]²⁺ + C₂H₄O₇P₂⁴⁻ ⇌ [Ca(C₂H₄O₇P₂)(H₂O)₅]²⁻ + 3 H₂O", "what": "Binding of C₂H₄O₇P₂⁴⁻, to give Ca(II) with 1 × 1-hydroxyethane-1,1-diphosphonate, at a net charge of −2", "ligand": {"name": "1-hydroxyethane-1,1-diphosphonate", "as_a_neutral_molecule": "C₂H₈O₇P₂", "SMILES_without_its_movable_protons,_and_with_its_donors_numbered": "[O-:1]P([O-:2])(=[O:3])C(C)([O-:7])P([O-:4])([O-:5])=[O:6]"}, "about": "An equilibrium in water at 25 °C and infinite dilution, of the sort that decides what wet etches, cleans and polishes dissolve and keep in solution. A complex here has one central atom, and is given in its lowest form found, with whatever number of bound waters that has. Ions and ligands are crossed to fill series, so many of these species would really precipitate, polymerise or react further, or form too slowly to be seen, and none of that is considered.", "series": ["Binding of C₂H₄O₇P₂⁴⁻, to give M(II) with 1 × 1-hydroxyethane-1,1-diphosphonate, at a net charge of −2", "Binding of L, with a charge of −4, to give Ca(II) with 1 × L, at a net charge of −2", "Binding of C₂H₄O₇P₂⁴⁻, to give Ca(II) with n × 1-hydroxyethane-1,1-diphosphonate, at a net charge of +2 − 4n"], "method": {"solvent": "There are two models of the water, both inside a continuum. The fuller one gives each solute 12 explicit outer waters, beyond any that are bound to its centre. The other has no outer waters. The continuum has no hydrogen bonds, and hydrates small or highly charged ions too weakly, so without outer waters a reaction that neutralises charge is often too favourable by many powers of ten.", "structures": "The learned potential OrbMol-v2, with a cheap continuum and corrections from DFT, searched the number of bound waters, the donors, the protons' places, the shape and the conformation. The lowest forms were then relaxed in B3LYP-D4 by PySCF, in C-PCM water with SMD's radii, with def2-SVP on H to F, def2-TZVP on heavier atoms (less the main groups' f functions), and diffuse functions on N, chalcogens and halogens. They were ranked by their free energy in ωB97M-V, the main method, less 8 kJ/mol for each bound water, which is our estimate of its gain from outer waters. The lowest was given outer waters, as were any close second and any likely form with one or two more bound waters, which may last only among outer ones. The lowest of those was then taken, by that method and the potential's vibrations, or by DFT's own where those were in doubt. It's used in every method. The model with no outer waters uses the form from which that cluster was begun, which needn't be its own lowest. Except under its clusters, a species is described below as it is with no outer waters.", "outer_waters": "The learned potential searched about 250 arrangements of the outer waters on that form, and B3LYP-D4 relaxed the whole of the likeliest cluster in which the solute keeps its protons and ligands. Its vibrations are from one-sided differences of DFT's forces, less the potential's estimate of their anharmonic error. A solute X has the chemical potential of X(H₂O)₁₂, less that of (H₂O)₁₂ at a twelfth of the liquid's concentration. One minimum so stands for the liquid's many arrangements. Bound waters may come off as it relaxes, which leaves more than 12 outer ones, and those further ones are subtracted at water's own chemical potential. The solute's conformation isn't searched again among the waters, so it may keep an inner hydrogen bond that they would really open. A free ligand, or an ion with only water's ligands, usually has the mean of two or three independent searches. Any CCSD(T) value with outer waters is ωB97M-V's, plus what CCSD(T) changes in the reaction without them, in which each proton is for this counted as H₃O⁺ less H₂O. There is none if a species has another form among the waters.", "free_energies": "All methods share the terms for nuclear motion: a rigid rotor with B3LYP-D4's unscaled harmonic vibrations, from differences of its forces, with Grimme's free-rotor entropy for modes under about 100 cm⁻¹. Small imaginary wavenumbers, which waters' nearly free turns often give, count as real. The terms include the spin's multiplicity and the symmetry number, which for a complex and its clusters is that of its donors on the nearest ideal polyhedron, halved if it's chiral and its ligand isn't. A linear complex has the whole molecule's, if that is larger. Other forms, conformers and orbital degeneracy aren't counted. Solutes are at 1 mol/L, and water is the pure liquid.", "energies": "Final energies are single points by PySCF, in the def2-TZVPD basis with density fitting, in SMD's continuum of water at 25 °C, with SMD18's radii for Br and I and at least 2 Å for each metal. Elements past Kr have def2's scalar-relativistic core potentials, and there is no other relativity, no spin–orbit coupling and no counterpoise correction. The second continuum is C-PCM, with 1.2 times the van der Waals radii (1.32 Å for H, and at least 2.4 Å for metals) and no surface tensions. The values in a vacuum are on the same structures. There most ions with two or more negative charges don't bind their last electrons, which only the basis holds in.", "water": "With outer waters, a water molecule's chemical potential is the step from (H₂O)₁₂ to (H₂O)₁₃, by the means of about 16 searches of each. Without them, it's that of one molecule in the continuum, at 55.34 mol/L.", "properties": "Charges, spins and Wiberg's bond orders are of ωB97M-V's orbitals in SMD, in intrinsic atomic orbitals that are built on the free atoms' Hartree–Fock orbitals. The frontier levels are that calculation's too, where the lowest empty one is often a diffuse state, and the dipole is about the centre of mass.", "tests": "Of 464 species that were searched again with twice the starts, 13 came out over 14 kJ/mol lower with outer waters, which is 2.5 powers of ten in a constant, and 13 as much higher. The largest fall was 25 kJ/mol. Of 925 searches of outer waters on ions that had several, 1 ended over 25 kJ/mol above their middle one, or the lower of two. Such a stray is left out, but wouldn't be noticed in a complex with a ligand, which nearly always has only one. In 189 reactions with no outer waters, ωB97M-V/def2-QZVPPD was 2.9 kJ/mol from the main method on average (4.2% of their free energies' mean size). In 189 reactions with no outer waters, ωB97M-V by Psi4 was 0.9 kJ/mol from the main method on average (1.3% of their free energies' mean size).", "runs": "The runs below include those on rival forms, whose warnings needn't apply to the forms that are used."}, "results": [{"model": "with 12 outer waters", "equation": "[Ca(H₂O)₈]²⁺ + C₂H₄O₇P₂⁴⁻ ⇌ [Ca(C₂H₄O₇P₂)(H₂O)₅]²⁻ + 3 H₂O", "known_error": "Against 553 binding constants that were measured, or follow from measured constants, ωB97M-V's values with 12 outer waters were 2.5 powers of ten off on average (50% of their mean size), with a mean error of +1.8. The other methods' average misses were: PBE0-D3(BJ) 3.3, r²SCAN-D4 2.9, CCSD(T) 2.5 (on 131). Between like-charged cases that differ only in the ion or the ligand, the 2741 changes were off by 67% of their measured mean size, and 92% of the 1754 of a power of ten or more had the right sign. Within one oxidation state, the 2708 changes were off by 67% of their measured mean size, and 92% of the 1736 of a power of ten or more had the right sign. The check of ωB97M-V, whose marks were 2 powers of ten, 50% and 85%, was missed. For the 172 with a ligand that we class, like this one, as binding by two donors, the mean error was +2.3, with a standard deviation of 1.8. For the 20 with this case's charges, the mean error was +9.3, with a standard deviation of 4.6. For the 14 with this ion, the mean error was +2.7, with a standard deviation of 3.2. For the 5 with this ligand, the mean error was +2.5, with a standard deviation of 1.8.", "scatter": "Independent searches of one solute's outer waters scatter by about 6 kJ/mol, which here is a standard deviation of about 1.4 in the value.", "log₁₀ K of binding": {"ωB97M-V": 10.1, "PBE0-D3(BJ)": 13.5, "r²SCAN-D4": 10.8}, "agreement": "The 3 methods agree in sign, and span 3.4, or 34% of ωB97M-V's value. They share the structures and the model of the water, whose errors aren't in that spread."}, {"model": "with no outer waters", "equation": "[Ca(H₂O)₉]²⁺ + C₂H₄O₇P₂⁴⁻ ⇌ [Ca(C₂H₄O₇P₂)(H₂O)₅]²⁻ + 4 H₂O", "known_error": "Against 553 binding constants that were measured, or follow from measured constants, ωB97M-V's values with no outer waters were 9.3 powers of ten off on average (185% of their mean size), with a mean error of +9.3. The other methods' average misses were: PBE0-D3(BJ) 10.0, r²SCAN-D4 10.1, LC-ωPBE-D3(BJ) 10.4, CCSD(T) 9.1 (on 188). Between like-charged cases that differ only in the ion or the ligand, the 2741 changes were off by 121% of their measured mean size, and 93% of the 1754 of a power of ten or more had the right sign. Within one oxidation state, the 2708 changes were off by 120% of their measured mean size, and 93% of the 1736 of a power of ten or more had the right sign. The check of ωB97M-V, whose marks were 2 powers of ten, 50% and 85%, was missed. For the 172 with a ligand that we class, like this one, as binding by two donors, the mean error was +9.8, with a standard deviation of 4.6. For the 20 with this case's charges, the mean error was +22.1, with a standard deviation of 4.2. For the 14 with this ion, the mean error was +9.7, with a standard deviation of 5.2. For the 5 with this ligand, the mean error was +17.5, with a standard deviation of 4.3.", "log₁₀ K of binding": {"ωB97M-V": 23.9, "PBE0-D3(BJ)": 27.6, "r²SCAN-D4": 25.4, "LC-ωPBE-D3(BJ)": 27.1}, "agreement": "The 4 methods agree in sign, and span 3.7, or 15% of ωB97M-V's value. They share the structures and the model of the water, whose errors aren't in that spread.", "in_another_continuum": {"ωB97M-V in C-PCM": 35.9}}], "free_energy's_parts_kJ_per_mol": {"ωB97M-V energy in a vacuum": -2899.1, "ωB97M-V SMD solvation": 2798.4, "B3LYP-D4 nuclear motion, with spin and symmetry": -35.5, "total with no outer waters": -136.2, "ωB97M-V change to the model with outer waters": 78.7, "total with 12 outer waters": -57.5}, "species": [{"species": "[Ca(H₂O)₉]²⁺", "spin": "singlet", "coordination_number": 9, "shape": "tricapped trigonal prismatic", "bonds_to_the_centre": [{"donor": "H₂O", "B3LYP-D4_lengths_Å": [2.472, 2.479, 2.487, 2.487, 2.497, 2.512, 2.567, 2.656, 2.677], "ωB97M-V_bond_orders": [0.06, 0.06, 0.05, 0.06, 0.05, 0.05, 0.04, 0.04, 0.04]}], "ωB97M-V_charges_e": {"Ca": 1.75, "H₂O, on average": 0.03}, "most_positive_proton": {"on": "O", "ωB97M-V_charge_e": 0.421, "B3LYP-D4_bond_length_Å": 0.97}, "ωB97M-V_levels_eV": {"highest filled": -11.918, "lowest empty": 0.294}, "ωB97M-V_dipole_D": 3.21, "ωB97M-V_SMD_solvation_energy_kJ_per_mol": -825.2, "B3LYP-D4_zero_point_energy_kJ_per_mol": 558.8, "symmetry_number": 6, "searched": {"relaxations by the learned potential": 264, "constitutions ranked by DFT": 12, "forms that DFT began to relax": 6}, "other_forms": [{"form": "[Ca(H₂O)₈]²⁺", "spin": "singlet", "shape": "square antiprismatic", "donors": {"H₂O": 8}, "free_energy_above_it_with_no_outer_waters_kJ_per_mol": {"ωB97M-V": -18.5, "PBE0-D3(BJ)": -20.8, "r²SCAN-D4": -16.7, "LC-ωPBE-D3(BJ)": -23.5}}, {"form": "[Ca(H₂O)₇]²⁺", "spin": "singlet", "shape": "pentagonal bipyramidal", "donors": {"H₂O": 7}, "free_energy_above_it_with_no_outer_waters_kJ_per_mol": {"ωB97M-V": -15.8, "PBE0-D3(BJ)": -21.1, "r²SCAN-D4": -13.0, "LC-ωPBE-D3(BJ)": -25.9}}], "forms_compared_with_outer_waters": {"about": "Each is from its own search, and as DFT left it. Their free energies are by ωB97M-V and the learned potential's vibrations, and are unsure by about 10 kJ/mol. ", "forms": [{"form": "[Ca(H₂O)₈]²⁺", "spin": "singlet", "shape": "dodecahedral", "donors": {"H₂O": 8}, "free_energy_kJ_per_mol": 0}, {"form": "[Ca(H₂O)₈]²⁺", "spin": "singlet", "shape": "square antiprismatic", "donors": {"H₂O": 8}}]}, "its_clusters_with_outer_waters": [{"its_form_in_this_cluster": {"form": "[Ca(H₂O)₈]²⁺", "spin": "singlet", "shape": "dodecahedral", "donors": {"H₂O": 8}}, "hydrogen_bonds_given_to_the_outer_waters": 13, "hydrogen_bonds_taken_from_them": 6, "ωB97M-V_charge_on_them_e": 0.41, "B3LYP-D4_bonds_to_the_centre_Å": {"H₂O": [2.457, 2.47, 2.472, 2.488, 2.489, 2.501, 2.555, 2.726]}, "ωB97M-V_chemical_potential_less_that_with_no_outer_waters_kJ_per_mol": 3.6}, {"its_form_in_this_cluster": {"form": "[Ca(H₂O)₈]²⁺", "spin": "singlet", "shape": "square antiprismatic", "donors": {"H₂O": 8}}, "hydrogen_bonds_given_to_the_outer_waters": 13, "hydrogen_bonds_taken_from_them": 5, "ωB97M-V_charge_on_them_e": 0.48, "B3LYP-D4_bonds_to_the_centre_Å": {"H₂O": [2.448, 2.454, 2.456, 2.528, 2.542, 2.543, 2.567, 2.571]}, "ωB97M-V_chemical_potential_less_that_with_no_outer_waters_kJ_per_mol": 7.1}]}, {"species": "C₂H₄O₇P₂⁴⁻", "spin": "singlet", "the_ligands'_movable_protons_are_on": {"alcohol O": 1}, "most_positive_proton": {"on": "O", "ωB97M-V_charge_e": 0.375, "B3LYP-D4_bond_length_Å": 0.977}, "ωB97M-V_most_negative_donor's_charge_e": -1.23, "ωB97M-V_levels_eV": {"highest filled": -8.536, "lowest empty": 1.24}, "ωB97M-V_dipole_D": 9.44, "ωB97M-V_SMD_solvation_energy_kJ_per_mol": -3119.6, "B3LYP-D4_zero_point_energy_kJ_per_mol": 216.3, "symmetry_number": 1, "searched": {"relaxations by the learned potential": 264, "constitutions ranked by DFT": 2, "forms that DFT began to relax": 5}, "its_clusters_with_outer_waters": [{"hydrogen_bonds_given_to_the_outer_waters": 0, "hydrogen_bonds_taken_from_them": 15, "ωB97M-V_charge_on_them_e": -1.2, "ωB97M-V_chemical_potential_less_that_with_no_outer_waters_kJ_per_mol": -110.8}, {"hydrogen_bonds_given_to_the_outer_waters": 0, "hydrogen_bonds_taken_from_them": 14, "ωB97M-V_charge_on_them_e": -1.15, "ωB97M-V_chemical_potential_less_that_with_no_outer_waters_kJ_per_mol": -105.7}, {"hydrogen_bonds_given_to_the_outer_waters": 0, "hydrogen_bonds_taken_from_them": 15, "ωB97M-V_charge_on_them_e": -1.21, "ωB97M-V_chemical_potential_less_that_with_no_outer_waters_kJ_per_mol": -111.9}]}, {"species": "[Ca(C₂H₄O₇P₂)(H₂O)₅]²⁻", "spin": "singlet", "coordination_number": 7, "shape": "pentagonal bipyramidal", "opposite_each_other": ["H₂O and H₂O", "H₂O and H₂O"], "bonds_to_the_centre": [{"donor": "phosphoryl O of C₂H₄O₇P₂", "B3LYP-D4_lengths_Å": [2.361, 2.373], "ωB97M-V_bond_orders": [0.06, 0.06]}, {"donor": "H₂O", "B3LYP-D4_lengths_Å": [2.397, 2.402, 2.413, 2.517, 2.52], "ωB97M-V_bond_orders": [0.07, 0.07, 0.06, 0.05, 0.04]}], "ωB97M-V_charges_e": {"Ca": 1.76, "C₂H₄O₇P₂": -3.52, "H₂O, on average": -0.05}, "the_ligands'_movable_protons_are_on": {"alcohol O": 1}, "most_positive_proton": {"on": "O", "ωB97M-V_charge_e": 0.427, "B3LYP-D4_bond_length_Å": 0.969}, "ωB97M-V_levels_eV": {"highest filled": -8.691, "lowest empty": 0.62}, "ωB97M-V_dipole_D": 28.7, "ωB97M-V_SMD_solvation_energy_kJ_per_mol": -1023.3, "B3LYP-D4_zero_point_energy_kJ_per_mol": 538.4, "symmetry_number": 2, "searched": {"relaxations by the learned potential": 308, "constitutions ranked by DFT": 32, "forms that DFT began to relax": 9}, "other_forms": [{"form": "[Ca(C₂H₄O₇P₂)(H₂O)₄]²⁻", "spin": "singlet", "shape": "pentagonal bipyramidal", "donors": {"phosphoryl O of C₂H₄O₇P₂": 3, "H₂O": 4}, "the_ligands'_movable_protons_are_on": {"alcohol O": 1}, "free_energy_above_it_with_no_outer_waters_kJ_per_mol": {"ωB97M-V": -6.1, "PBE0-D3(BJ)": 0.2, "r²SCAN-D4": -0.2, "LC-ωPBE-D3(BJ)": -6.4}}], "B3LYP-D4_harmonic_wavenumbers_cm⁻¹": "15 32 42 63 73 77 94 110 116 122 130 134 148 152 184 200 205 208 224 233 240 247 255 260 274 277 286 289 292 318 326 330 334 344 348 364 400 402 414 446 464 479 499 518 544 548 572 583 632 712 721 790 894 928 930 950 967 1014 1020 1070 1071 1091 1103 1128 1337 1377 1433 1443 1559 1564 1570 1609 1613 2803 2860 3031 3108 3136 3411 3420 3603 3776 3819 3819 3820 3821 3859", "B3LYP-D4_atoms_Å": "Ca 0.000 0.000 0.000; O -0.680 -2.095 -0.852; P -2.075 -2.701 -0.571; O -2.511 -2.411 0.877; O -2.143 -4.180 -0.924; C -3.271 -1.818 -1.703; C -4.707 -2.134 -1.286; O -3.080 -2.343 -3.045; P -2.958 0.029 -1.826; O -2.263 0.481 -0.528; O -4.277 0.741 -2.063; O -1.993 0.133 -3.030; H -5.416 -1.727 -2.022; H -4.862 -3.223 -1.219; H -4.938 -1.695 -0.306; O -0.807 -0.882 2.078; O 0.417 0.701 -2.259; O -0.760 2.348 0.513; O 1.936 1.070 0.965; O 1.776 -1.783 -0.027; H -1.567 2.017 0.050; H 1.030 -2.293 -0.427; H 1.067 0.229 -2.801; H 1.985 1.977 1.301; H -1.252 -0.311 2.721; H -2.470 -1.717 -3.482; H -1.525 -1.497 1.701; H 2.789 0.662 1.178; H -0.490 0.486 -2.661; H -0.433 3.089 -0.018; H 2.490 -1.794 -0.683", "forms_compared_with_outer_waters": {"about": "Each is from its own search, and as DFT left it. Their free energies are by ωB97M-V and B3LYP-D4's vibrations, since the learned potential's were in doubt here.", "forms": [{"form": "[Ca(C₂H₄O₇P₂)(H₂O)₅]²⁻", "spin": "singlet", "shape": "capped octahedral", "donors": {"phosphoryl O of C₂H₄O₇P₂": 2, "H₂O": 5}, "the_ligands'_movable_protons_are_on": {"alcohol O": 1}, "free_energy_kJ_per_mol": 0}, {"form": "[Ca(C₂H₄O₇P₂)(H₂O)₅]²⁻", "spin": "singlet", "shape": "pentagonal bipyramidal", "donors": {"phosphoryl O of C₂H₄O₇P₂": 2, "H₂O": 5}, "the_ligands'_movable_protons_are_on": {"alcohol O": 1}, "free_energy_kJ_per_mol": 9}, {"form": "[Ca(C₂H₄O₇P₂)(H₂O)₄]²⁻", "spin": "singlet", "shape": "octahedral", "donors": {"phosphoryl O of C₂H₄O₇P₂": 2, "H₂O": 4}, "the_ligands'_movable_protons_are_on": {"alcohol O": 1}, "free_energy_kJ_per_mol": 12}]}, "its_clusters_with_outer_waters": [{"hydrogen_bonds_given_to_the_outer_waters": 5, "hydrogen_bonds_taken_from_them": 12, "ωB97M-V_charge_on_them_e": -0.68, "B3LYP-D4_bonds_to_the_centre_Å": {"phosphoryl O of C₂H₄O₇P₂": [2.333, 2.342], "H₂O": [2.474, 2.475, 2.494, 2.494, 2.494]}, "ωB97M-V_chemical_potential_less_that_with_no_outer_waters_kJ_per_mol": -61.5}], "the_first_cluster's_B3LYP-D4_atoms_Å": "Ca 0.000 0.000 0.000; O -1.014 -1.934 -0.845; P -2.485 -2.331 -0.634; O -2.903 -2.167 0.833; O -2.767 -3.747 -1.147; C -3.533 -1.192 -1.663; C -5.009 -1.550 -1.491; O -3.174 -1.425 -3.051; P -3.197 0.635 -1.322; O -2.200 0.759 -0.168; O -4.513 1.346 -1.031; O -2.553 1.103 -2.645; H -5.641 -0.889 -2.101; H -5.181 -2.589 -1.811; H -5.321 -1.458 -0.443; O -1.002 -0.881 2.107; O 0.054 0.677 -2.399; O 0.287 2.442 0.285; O 1.884 0.268 1.580; O 1.946 -1.246 -0.939; H -0.578 2.869 0.190; H 1.780 -1.581 -1.842; H 0.218 -0.156 -2.894; H 1.875 1.095 2.085; H -1.470 -0.138 2.536; H -2.784 -0.581 -3.365; H -1.742 -1.430 1.700; H 1.865 -0.447 2.255; H -0.903 0.904 -2.583; H 0.815 2.767 -0.484; H 2.825 -0.838 -0.963; O -6.444 0.655 0.692; H -5.734 0.894 0.035; H -6.625 1.480 1.165; O -4.789 -5.106 -0.015; H -4.045 -4.584 -0.422; H -5.062 -4.577 0.749; O -4.715 -0.805 2.331; H -4.126 -1.309 1.715; H -5.372 -0.352 1.754; O 0.352 -1.997 -3.138; H -0.227 -2.085 -2.332; H -0.188 -2.398 -3.851; O -4.011 2.354 -4.530; H -3.470 1.902 -3.829; H -3.371 2.878 -5.033; O -1.250 -5.238 -2.702; H -1.775 -4.671 -2.064; H -0.328 -5.146 -2.418; O -1.718 -3.260 -4.610; H -2.287 -2.689 -4.048; H -1.545 -4.044 -4.039; O -4.303 3.351 0.882; H -4.385 2.710 0.137; H -3.866 2.812 1.571; O 1.253 -1.927 3.126; H 1.298 -2.089 4.080; H 0.328 -1.631 2.928; O 1.610 2.888 -2.090; H 2.549 2.649 -2.053; H 1.141 2.059 -2.354; O -2.884 1.307 2.371; H -2.638 1.157 1.420; H -3.580 0.624 2.514; O 1.971 -3.460 0.871; H 1.981 -2.733 0.215; H 1.739 -3.013 1.711"}], "run_times": ["a search by a learned potential (OrbMol-v2, with a cheap continuum), with single points by B3LYP-D4 in C-PCM water in PySCF, 2 runs (3 to 28 atoms): 18 to 263 s each on 8 vCPUs (AMD EPYC).", "relaxation of the likeliest forms by B3LYP-D4 in C-PCM water, in PySCF, 3 runs (15 to 28 atoms): 233 to 1,302 s each on 8 vCPUs (AMD EPYC).", "a search by a learned potential (OrbMol-v2, with a cheap continuum), with single points and forces by B3LYP-D4 in C-PCM water in PySCF (28 atoms): 265 s on 8 vCPUs (AMD EPYC).", "relaxation of the likeliest forms by B3LYP-D4 in C-PCM water, in PySCF (3 atoms): 17 s on 4 vCPUs (AMD EPYC).", "vibrations by B3LYP-D4 in C-PCM water, in PySCF (3 atoms): 5 s on 4 vCPUs (AMD EPYC).", "def2-TZVPD single points in PySCF, in four functionals in SMD water, and in ωB97M-V also in C-PCM and a vacuum, 8 runs (3 to 28 atoms): 11 to 1,006 s each on 4 vCPUs (AMD EPYC, Intel Xeon).", "vibrations by B3LYP-D4 in C-PCM water, in PySCF, 5 runs (15 to 28 atoms): 218 to 791 s each on 16 vCPUs (AMD EPYC, Intel Xeon).", "a search of outer waters by a learned potential (OrbMol-v2, with a cheap continuum), 10 runs (51 to 70 atoms): 739 to 1,670 s each on 32 vCPUs (AMD EPYC, Intel Xeon).", "relaxation with outer waters by B3LYP-D4 in C-PCM water, in PySCF, 7 runs (51 to 64 atoms): 806 to 1,506 s each on 16 vCPUs (AMD EPYC, Intel Xeon).", "def2-TZVPD single points in PySCF, in three functionals in SMD water, 8 runs (51 to 64 atoms): 578 to 1,666 s each on 32 vCPUs (AMD EPYC, Intel Xeon).", "vibrations with outer waters by B3LYP-D4 in C-PCM water, in PySCF, 28 runs (51 to 70 atoms): 1,850 to 6,885 s each on 32 vCPUs (AMD EPYC, Intel Xeon).", "a search by a learned potential (OrbMol-v2, with a cheap continuum), with single points by B3LYP-D4 in C-PCM water in PySCF (15 atoms): 89 s on 16 vCPUs (Intel Xeon).", "a search by a learned potential (OrbMol-v2, with a cheap continuum), with single points and forces by B3LYP-D4 in C-PCM water in PySCF (37 atoms): 1,309 s on 16 vCPUs (Intel Xeon).", "relaxation of the likeliest forms by B3LYP-D4 in C-PCM water, in PySCF (34 atoms): 1,792 s on 16 vCPUs (AMD EPYC).", "def2-TZVPD single points in PySCF, in four functionals in SMD water, and in ωB97M-V also in C-PCM and a vacuum, 2 runs (28 to 31 atoms): 1,152 to 1,171 s each on 8 vCPUs (AMD EPYC).", "vibrations by B3LYP-D4 in C-PCM water, in PySCF, 2 runs (28 to 31 atoms): 974 to 1,065 s each on 32 vCPUs (AMD EPYC).", "a search for forms with more bound waters by a learned potential (OrbMol-v2, with a cheap continuum), with single points by B3LYP-D4 in C-PCM water in PySCF (34 atoms): 115 s on 16 vCPUs (AMD EPYC).", "relaxation with outer waters by B3LYP-D4 in C-PCM water, in PySCF, 3 runs (64 to 70 atoms): 1,698 to 6,444 s each on 32 vCPUs (AMD EPYC, Intel Xeon).", "def2-TZVPD single points in PySCF, in three functionals in SMD water, 2 runs (67 to 70 atoms): 1,026 to 1,299 s each on 60 vCPUs (AMD EPYC, Intel Xeon)."]}